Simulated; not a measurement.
{"formula": "C3H7MnNO7", "space_group": "P2_12_12_1", "property": "refractive index and optical absorption", "method": {"name": "r²SCAN+U+rVV10 by independent particles, moved to HSE06's gap, without excitons, local fields, phonons or spin–orbit coupling", "program": "dft", "known_error": "We have no test on magnets, and in our tests on 54 other crystals with direct gaps over 1.2 eV, it missed the refractive index measured below the gap by 3% on average."}, "notes": ["In a magnet one shift for all transitions is crude, and those within an ion's own shell, which colour many such crystals, are missing.", "The onsets share the error of HSE06's gap. We have no test on such salts of divalent manganese, and in our tests on ten ionic halides without moments, to which it gave 4 to 6 eV, HSE06 was 1.1 to 2.6 eV narrower than the measured band gap.", "Coordinates of k are in the reciprocal axes of the conventional cell.", "The remaining notes are on the crystal's structure and ground state.", "In our tests on oxides of divalent Mn or Ni, the gap in r²SCAN with a U was mostly too narrow, by up to 1.8 eV.", "r²SCAN+U+rVV10 can choose the wrong magnetic order, or give one to a crystal that really has none."], "structure": {"cell": {"a": 7.762, "b": 7.889, "c": 12.811}, "sites": [["N", "4a", 0.0027, 0.1356, 0.2682], ["H", "4a", 0.02, 0.6454, 0.7068], ["H", "4a", 0.0629, 0.1046, 0.338], ["H", "4a", 0.0858, 0.7321, 0.219], ["H", "4a", 0.0948, 0.174, 0.2132], ["H", "4a", 0.0838, 0.814, 0.0321], ["H", "4a", 0.2005, 0.5343, 0.2894], ["H", "4a", 0.216, 0.665, 0.4847], ["Mn", "4a", 0.0661, 0.9923, 0.588], ["C", "4a", 0.0974, 0.2146, 0.7708], ["C", "4a", 0.191, 0.2993, 0.0461], ["C", "4a", 0.1727, 0.7916, 0.966], ["O", "4a", 0.0425, 0.3595, 0.0438], ["O", "4a", 0.0826, 0.4919, 0.2723], ["O", "4a", 0.1175, 0.3607, 0.8089], ["O", "4a", 0.1351, 0.6797, 0.9008], ["O", "4a", 0.1941, 0.1172, 0.4612], ["O", "4a", 0.2017, 0.1448, 0.7092], ["O", "4a", 0.2433, 0.1975, 0.1156]], "relaxed_in": "r²SCAN+U+rVV10 (U = 1.7 eV on Mn)", "starting_structure": "a measured one from the Crystallography Open Database"}, "values": {"refractive_index_at_long_wavelengths": 1.54, "electronic_permittivity": 2.38, "refractive_index_at_589_nm": 1.56, "refractive_index_at_589_nm_by_polarisation": {"along a": 1.58, "along b": 1.57, "along c": 1.53}, "birefringence_at_long_wavelengths": 0.048, "birefringence_at_589_nm": 0.05, "abbe_number": 51, "onset_of_direct_absorption_at_1_per_μm_eV": 4.99, "onset_above_band_gap_eV": 0.06, "onset_of_direct_absorption_at_10_per_μm_eV": 6.62, "direct_absorption_at_589_nm_per_μm": 0, "efficiency_of_an_ideal_solar_cell_0.5_μm_thick_by_direct_absorption_percent": 0.0}, "ground_state": {"method": "r²SCAN+U+rVV10", "program": "dft", "energy_above_hull_meV_per_atom": 227, "magnetic_order": "antiferromagnetic"}, "notes_on_the_results": {"notes": ["Every transition is moved up by 1.24 eV, which makes the least direct gap 4.93 eV, as in HSE06. That is also its band gap.", "The transition across r²SCAN+U+rVV10's least direct gap, at the zone-boundary point k = (0, 0.5, 0), is weak: its Kane energy 2|p|²/m is 0.02 eV, as a mean over polarisations (0.02 along a, 0.02 along b and 0.03 along c). Several states lie at each end, and the Kane energy is summed over those at one end. The first transition at that point whose mean Kane energy is 1 eV or more lies 2.43 eV higher.", "The polarisations' onsets lie close together: their spread, from where one reaches 1 per μm to where all do, is 0.05 eV.", "Up to 12 eV, the mean ε₂, smoothed by 0.1 eV, has peaks of 0.23 at 5.6 eV, 1.8 at 8.2 eV and 2.1 at 11.4 eV."]}, "run_times": {"this_property": ["HSE06 single point with band energies (76 atoms, 8 k-points, bands at 4 k-points, spin-polarised): 92 s on 32 vCPUs (Intel Xeon).", "r²SCAN+U+rVV10 single point with independent-particle optics (76 atoms, 75 k-points, 369 bands, k·p interpolation between the k-points, spin-polarised): 8.1 min on 16 vCPUs (Intel Xeon).", "r²SCAN+U+rVV10 single point with independent-particle optics (76 atoms, 75 k-points, 1 k-point for the optics, 136 empty bands, spin-polarised): 8.5 min on 16 vCPUs (Intel Xeon).", "Together these used 5.2 vCPU-hours."]}}